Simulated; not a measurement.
{"formula": "Hf2Ni2AlSb", "space_group": "I-42d", "property": "Seebeck coefficient against doping and temperature", "of": {"carriers": "holes"}, "method": {"name": "Boltzmann equation at a constant relaxation time, on r²SCAN's bands with spin–orbit coupling", "program": "The DFT code and BoltzTraP2 26.3.1", "known_error": "In our tests on 18 doped crystals with gaps under 1 eV in r²SCAN, it missed 76 measured coefficients by 24 μV/K in the median, and nine in ten by under 100."}, "notes": ["BoltzTraP2 interpolated the bands from 214 k-points that symmetry leaves distinct, and misses further points near the edges by about 1 meV.", "The undoped values hang on the gap, and the coefficient above all on the assumption that electrons and holes have the same relaxation time. At 300 K they hold only for a perfect crystal, since a real one's defects can outnumber so few carriers. At 300 K the coefficient can be tens of μV/K off, since the sums count no state over 18 kT from the Fermi level.", "Each mass is that of one parabolic band with as many holes and the same conductivity or Seebeck coefficient. Those are of the holes alone, and count the undoped crystal's own among them.", "The values without an axis are for grains of all orientations side by side.", "While one sign of carrier conducts, the coefficient depends on how the relaxation time changes with energy, and not on its length. The second set of values has scattering in proportion to the density of states, which in doped crystals missed measurements by more, nearly always falling short, and sometimes had the wrong sign.", "Doping only moves the Fermi level in the static crystal's bands, which is crude at 10²¹ per cm³. Phonon drag and polarons are left out, and whether the crystal can be so doped or so heated isn't calculated.", "The remaining notes are on the crystal's structure and ground state.", "In an intermetallic compound, boride, carbide or silicide of a transition metal, the gap in r²SCAN can be too wide as well as too narrow."], "caution": "Some of these results are doubtful; see the notes after them.", "values": {"net_doping_per_cm3": [1e+18, 1e+19, 1e+20, 1e+21], "seebeck_coefficient_microvolt_per_K": {"300 K": [668, 470, 277, 114], "600 K": [42, 537, 366, 178], "900 K": [-252, -119, 355, 214]}, "seebeck_coefficient_with_scattering_by_density_of_states_microvolt_per_K": {"300 K": [556, 361, 186, 50], "600 K": [-405, 372, 288, 113], "900 K": [-370, -352, 147, 157]}, "seebeck_coefficient_by_axis_microvolt_per_K": {"a": {"300 K": [673, 475, 282, 119], "600 K": [62, 542, 370, 180], "900 K": [-238, -101, 360, 215]}, "c": {"300 K": [655, 458, 264, 100], "600 K": [-10, 524, 356, 171], "900 K": [-284, -164, 342, 212]}}, "conductivity_over_relaxation_time_1e18_per_ohm_m_s": {"300 K": [0.019, 0.19, 1.9, 16], "600 K": [0.038, 0.14, 1.4, 12], "900 K": [0.57, 0.49, 1.1, 9.4]}, "conductivity_over_relaxation_time_by_axis_1e18_per_ohm_m_s": {"a": {"300 K": [0.02, 0.2, 2.0, 17], "600 K": [0.041, 0.16, 1.5, 14], "900 K": [0.61, 0.53, 1.2, 10]}, "c": {"300 K": [0.017, 0.17, 1.6, 12], "600 K": [0.032, 0.11, 1.1, 9.2], "900 K": [0.51, 0.42, 0.84, 7.1]}}, "undoped_seebeck_coefficient_microvolt_per_K": {"300 K": -429, "600 K": -307, "900 K": -263}, "undoped_seebeck_coefficient_with_scattering_by_density_of_states_microvolt_per_K": {"300 K": -886, "600 K": -502, "900 K": -370}, "undoped_seebeck_coefficient_by_axis_microvolt_per_K": {"a": {"300 K": -463, "600 K": -290, "900 K": -250}, "c": {"300 K": -329, "600 K": -348, "900 K": -294}}, "undoped_conductivity_over_relaxation_time_1e18_per_ohm_m_s": {"300 K": 3.7e-05, "600 K": 0.044, "900 K": 0.59}, "undoped_conductivity_over_relaxation_time_by_axis_1e18_per_ohm_m_s": {"a": {"300 K": 4.2e-05, "600 K": 0.047, "900 K": 0.62}, "c": {"300 K": 2.8e-05, "600 K": 0.038, "900 K": 0.52}}, "undoped_carriers_of_each_sign_per_cm3": {"300 K": 570000000000000.0, "600 K": 7.8e+17, "900 K": 1.2e+19}, "fermi_level_below_the_valence_band_top_eV": {"300 K": [-0.12, -0.06, 0.0, 0.09], "600 K": [-0.31, -0.21, -0.09, 0.05], "900 K": [-0.36, -0.33, -0.2, -0.01]}, "conductivity_mass_in_electron_masses": {"300 K": [1.5, 1.5, 1.5, 1.8], "600 K": [2.0, 2.0, 2.1, 2.3], "900 K": [2.7, 2.7, 2.8, 3.0]}, "seebeck_mass_in_electron_masses": {"300 K": [3.9, 3.9, 3.9, 4.2], "600 K": [4.0, 4.0, 4.0, 4.0], "900 K": [3.7, 3.7, 3.7, 3.6]}, "highest_power_factor_over_relaxation_time_1e10_W_per_m_K2_s": {"300 K": 21, "600 K": 39, "900 K": 43}, "doping_at_that_power_factor_per_cm3": {"300 K": 6e+20, "600 K": 1e+21, "900 K": 1e+21}, "seebeck_coefficient_at_that_power_factor_microvolt_per_K": {"300 K": 141, "600 K": 178, "900 K": 214}, "gap_of_these_bands_eV": 0.59}, "structure": {"cell": {"a": 5.984, "c": 11.969}, "sites": [["Hf", "8c", 0, 0, 0.2436], ["Ni", "8d", 0.2467, 0.25, 0.125], ["Al", "4a", 0, 0, 0], ["Sb", "4b", 0, 0, 0.5]], "relaxed_in": "r²SCAN", "starting_structure": "a calculated one from the Open Quantum Materials Database"}, "ground_state": {"method": "r²SCAN", "program": "dft", "energy_above_hull_meV_per_atom": 0, "magnetic_order": "none"}, "notes_on_the_results": {"notes": ["The undoped crystal's own electrons and holes change the coefficient by 10 μV/K or more up to 10¹⁹ per cm³ at 600 K and up to 10²⁰ at 900 K, and the second set's often at heavier doping and lower temperature too. Those values, of which some even have their sign reversed, hang on the gap, and on giving electrons and holes the same relaxation time. HSE06 gives these bands a gap of 0.59 eV.", "The bands have a gap of 0.59 eV, against a gap of 0.64 eV without spin–orbit coupling.", "Within 0.3 eV of their top, the valence bands have maxima at Γ (one valley), at Γ (one valley, shared by 2 bands, 0.09 eV lower), at the zone-boundary point k = (0, 0, 1) (one valley, in one spin–orbit branch, 0.15 eV lower), at Γ (one valley, 0.27 eV lower) and further off at other points. Here k is in the reciprocal axes of the conventional cell. Valleys with a barrier of under 15 meV between them count as one. Where the coupling parts the spins, a valley that is named for a point may lie beside it.", "The highest power factor is sought among the dopings of 10¹⁷ to 10²¹ per cm³ that give the coefficient the carriers' own sign, and leave the Fermi level within 0.5 eV of the gap. At 600 and 900 K it is still rising at one of those limits."]}, "run_times": {"this_property": ["r²SCAN+SOC single point with band energies, 3 runs (12 atoms, 5×5×5 k-mesh): from 35 s (bands at 27 k-points) to 1.8 min (bands at 115 k-points) on 16 vCPUs (Intel Xeon), summing to 3.9 min.", "BoltzTraP2, band interpolation and Boltzmann transport (12 atoms, 24 bands, 214 irreducible k-points): 7 s on 4 vCPUs (Intel Xeon).", "BoltzTraP2, band interpolation and search for valleys (12 atoms, 24 bands, 214 irreducible k-points): 3 s on 4 vCPUs (Intel Xeon).", "Together these used 63 vCPU-minutes."]}}